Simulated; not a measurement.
{"formula": "Pb3BiV3O12", "space_group": "Cc", "property": "relaxed structure and ground state", "method": {"name": "PBE", "program": "VASP 6.6.1", "in_general": "The crystal is relaxed with density functional theory in VASP, a plane-wave PAW code, using PBE, a GGA functional, with spin. DFT starts from a learned potential's guess (PET-MAD or PET-OMat) where that lies near the starting structure, and from the starting structure too where the guess goes far. A few collinear magnetic orders are tried wherever a moment survives, and the relaxation keeps the starting symmetry unless such an order lowers it. All this is at 0 K, for perfectly ordered crystals, without zero-point energy, spin–orbit coupling, a Hubbard U or long-range dispersion forces. VASP gives the energies, forces and stresses, and our own optimiser moves the atoms and the cell, with the stress corrected for the finite cutoff.", "caveats": ["Spin–orbit coupling, which is left out, may narrow this gap. In our tests on 266 insulators with bismuth, pooled over methods from PBE and r²SCAN to hybrids and G₀W₀, it took 0.45 eV off the gap in the median, and up to 1.7.", "The real crystal is cubic, with Pb and Bi mixed on one site. This is an ordered model of it."]}, "structure": {"cell": {"a": 10.989, "b": 15.55, "c": 9.502, "beta": 125.32}, "sites": [["Pb", "4a", 0, -0.0002, 0], ["Pb", "4a", 0.0842, 0.4187, 0.3397], ["Pb", "4a", 0.0895, 0.25, 0.6738], ["Bi", "4a", 0.3405, 0.1619, 0.3399], ["V", "4a", 0.2525, 0.3721, 0.0933], ["V", "4a", 0.3146, 0.0628, 0.9637], ["V", "4a", 0.4434, 0.3101, 0.7082], ["O", "4a", 0.0523, 0.1192, 0.1839], ["O", "4a", 0.0702, 0.3463, 0.9187], ["O", "4a", 0.1518, 0.08, 0.7674], ["O", "4a", 0.256, 0.3303, 0.5683], ["O", "4a", 0.2587, 0.406, 0.2684], ["O", "4a", 0.2839, 0.0768, 0.1233], ["O", "4a", 0.313, 0.4546, 0.03], ["O", "4a", 0.362, 0.281, 0.151], ["O", "4a", 0.3812, 0.0416, 0.4819], ["O", "4a", 0.4448, 0.1326, 0.9887], ["O", "4a", 0.4747, 0.2069, 0.6647], ["O", "4a", 0.4909, 0.321, 0.9138]], "relaxed_in": "PBE", "starting_structure": "a calculated one from the Materials Project", "before_relaxation": {"space_group": "Cc", "cell": {"a": 11.003, "b": 15.57, "c": 9.503, "beta": 125.3}, "sites": [["Pb", "4a", 0, 0.0002, 0], ["Pb", "4a", 0.0864, 0.4191, 0.3472], ["Pb", "4a", 0.0964, 0.2487, 0.6815], ["Bi", "4a", 0.3428, 0.1626, 0.3451], ["V", "4a", 0.2538, 0.3735, 0.096], ["V", "4a", 0.3171, 0.0626, 0.9686], ["V", "4a", 0.4443, 0.3114, 0.7163], ["O", "4a", 0.055, 0.116, 0.1949], ["O", "4a", 0.0702, 0.3467, 0.9161], ["O", "4a", 0.1553, 0.0787, 0.7672], ["O", "4a", 0.2532, 0.3279, 0.5711], ["O", "4a", 0.2575, 0.405, 0.2728], ["O", "4a", 0.2792, 0.0784, 0.1244], ["O", "4a", 0.314, 0.4598, 0.0364], ["O", "4a", 0.3662, 0.2824, 0.1552], ["O", "4a", 0.3874, 0.0427, 0.491], ["O", "4a", 0.4486, 0.1339, 0.9962], ["O", "4a", 0.4806, 0.208, 0.675], ["O", "4a", 0.4862, 0.3248, 0.9222]]}}, "values": {"volume_Å3_per_atom": 17.43, "density_g_per_cm3": 5.89, "formation_energy_eV_per_atom": -1.953, "band_gap_eV": 2.62, "least_direct_gap_eV": 2.72, "magnetic_order": "none"}, "notes_on_the_results": {"notes": ["Relaxed Pb₃BiV₃O₁₂: space group Cc, 38 atoms in the primitive cell, 17.43 Å³ per atom, 5.89 g/cm³", "Neighbours: Pb1 has 6 O at 2.34 to 2.88 Å. Pb2 and Pb3 have 6 O (3 at 2.32 to 2.43 and 3 at 2.74 to 2.88 Å). Bi has 6 O (3 at 2.18 to 2.21 and 3 at 2.63 to 2.69 Å). V1, V2 and V3 have 4 O at 1.70 to 1.76 Å [VO₄ tetrahedron]. O1, O8 and O11 have 1 V at 1.73 to 1.74 Å, 1 Pb at 2.38 to 2.43 Å and 1 Bi at 2.63 to 2.69 Å. O2, O6 and O9 have 1 V at 1.75 to 1.76 Å, 1 Bi at 2.18 to 2.21 Å (V–O–Bi 142 to 144°) and 1 Pb at 2.85 to 2.88 Å. O3, O4, O5, O7, O10 and O12 have 1 V at 1.70 to 1.72 Å and 2 Pb (1 at 2.32 to 2.42 and 1 at 2.70 to 2.88 Å). The shortest Bi–V distance is 3.74 Å and Pb–V 3.76 Å.", "Formation energy: −1.953 eV per atom, from fcc Pb (space group Fm-3m), rhombohedral Bi (space group R-3m), bcc V (space group Im-3m) and O₂ molecules.", "Magnetism: no moments survive from a start with parallel spins.", "Band gap (PBE): 2.62 eV, indirect, from the zone-boundary point k = (1, 0, −0.5) to the zone-boundary point k = (0.5, 0.5, 0). The least direct gap is 2.72 eV, at a point near k = (0.02, 1, −0.42). Spin–orbit coupling, which is left out, may narrow this gap. In our tests on 266 insulators with bismuth, pooled over methods from PBE and r²SCAN to hybrids and G₀W₀, it took 0.45 eV off the gap in the median, and up to 1.7. Here k is in the reciprocal axes of the conventional cell."]}, "run_times": {"this_calculation": ["The learned potential PET-OMat, first guess at the structure, which DFT may not use (38 atoms): 11 s on 4 vCPUs (AMD EPYC).", "VASP, PBE single point, 2 runs (38 atoms): 5.2 min (8 k-points, spin-polarised, light settings) and 6.0 min (36 k-points) on 32 vCPUs.", "The learned potential PET-OMat, finite-difference Hessian to precondition DFT's relaxation (38 atoms): 21 s on 4 vCPUs (AMD EPYC).", "VASP, PBE relaxation (38 atoms, 8 k-points, 5 steps): 11 min on 32 vCPUs (AMD EPYC).", "VASP, PBE single point with band energies (38 atoms, 3×3×3 k-mesh, bands at 124 k-points): 70 min on 32 vCPUs (AMD EPYC).", "Together these used 49 vCPU-hours."]}}